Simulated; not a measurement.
{"formula": "CaPdAu4", "space_group": "F-43m", "property": "band gap", "method": {"name": "HSE06, without phonons or spin–orbit coupling", "program": "dft", "known_error": "In our tests HSE06 closed several narrow gaps, of up to 0.3 eV, and an optical one of 0.75 eV. A zero can also be false where the real crystal has a lower symmetry."}, "values": {"band_gap_eV": 0.0, "band_gap_with_spin_orbit_eV": null}, "structure": {"cell": {"a": 7.738}, "sites": [["Ca", "4a", 0, 0, 0], ["Pd", "4c", 0.25, 0.25, 0.25], ["Au", "16e", 0.6246, 0.6246, 0.6246]], "relaxed_in": "r²SCAN", "starting_structure": "a calculated one from the Alexandria database"}, "ground_state": {"method": "r²SCAN", "program": "dft", "energy_above_hull_meV_per_atom": 51, "band_gap_eV": 0.0, "band_gap_with_spin_orbit_eV": 0.0, "magnetic_order": "none"}, "notes_on_the_results": {"notes": ["HSE06 with spin–orbit coupling wasn't run, since so plain a metal would have no gap with it either."]}, "run_times": {"this_property": ["HSE06 single point with band energies (6 atoms, 5×5×5 k-mesh, bands at 2 k-points): 20 s on 16 vCPUs (AMD EPYC)."]}}